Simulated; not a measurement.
{"property": "formation energy and charge levels of a defect in a 2D semiconductor or insulator", "host": "monolayer MoS₂ (2H)", "formula": "MoS2", "defect": "the atoms of N₂ on a site of S", "symbol": "N₂_S", "series": ["Groups on a site of S, in monolayer MoS₂, with what is put in changing", "Monolayers with N₂ on the site of an anion, with the host changing"], "method": "Plane-wave PAW DFT in our DFT code, on a free-standing monolayer that repeats only in its plane, with no symmetry and no vibrations. r²SCAN+rVV10 made 108 rough relaxations in a cell of 48 sites at one k-point, from different sites, remade bonds, random moves and net spins, and from the lowest neutral shapes among 120 relaxations in the learned potential PET-MAD and in another. r²SCAN+rVV10 relaxed the lowest few at each charge in the main cell of 108 sites at Γ, and HSE06, which has no dispersion here, relaxed the lowest few of those, and each charge's shape at the next. r²SCAN+rVV10 also tried HSE06's lowest. rev-vdW-DF2 relaxed only r²SCAN+rVV10's lowest, or failing that HSE06's. Each of these three functionals has its own lattice, which is held. Forces were brought under 0.025 eV/Å. The charges from −2 to +2 were tried. The screened hybrid is a single point on HSE06's structure. It is r²SCAN with a share of exact exchange that follows the sheet's calculated screening, from 6% at short range to 100% at long range. Spin–orbit coupling is only in the values that name it, which are single points with any moment along the normal. Each listed charge's lowest state in the main cell was tested by our DFT code's search for lower electronic states. A charged cell is corrected to a lone defect by our own form of the dielectric-slab correction (after Komsa and others, Phys. Rev. X 4, 031044), with r²SCAN+rVV10's static polarisabilities and the far atoms' potentials.", "lab_check_and_known_error": "This kind missed its lab check for levels, sites and ionisation energies, and passed it for the type of doping. The levels were measured by tunnelling in Mo and W dichalcogenides on substrates, while these sheets are free, and are themselves uncertain by 0.1 to 0.35 eV. With spin–orbit shifts added, HSE06's one-electron levels missed 21 measured depths by 0.30 eV on average (14% of the gap, against a mark of 10%), mostly by being shallower, and ordered 87% of clearly different pairs rightly. Its charge transition levels missed 12 by 0.29 eV (15%), the screened hybrid's by 0.27 (14%), and both ordered only 55% rightly. HSE06 had the measured type of doping in 24 of 26 cases, and the site, shape or spin in 10 of 14, some of them measured on thicker crystals, and two hosts' ionisation energies missed by 3% on average. Before doubtful measurements were set aside those were 25 of 29, 10 of 15 and, for three hosts, 6%. No formation energy was checked against a measurement. In r²SCAN+rVV10, and mostly in Mo and W dichalcogenides, a cell about twice as large moved formation energies and levels by 0.02 eV on average (under 1% of the mean energy or gap), though a shallow carrier's can move by 0.2. In that functional VASP repeated 49 formation energies to 0.02 eV on average (0.7% of their mean size), and 99 levels to under 0.01 eV (0.3% of the gap). In 59 cases from across this kind, a search with three times the starts found an HSE06 state that was over 0.1 eV lower (4% of a typical gap) at 10 of 195 charges, by up to 0.85 eV, though at none in a Mo or W dichalcogenide.", "definitions": "A defect counts as named while its guests stay near their sites and no other atom leaves its own by most of a bond. Other defects of the same atoms, such as swaps, weren't searched in full. Charge transition levels are thermodynamic, between the lowest shapes and spins found at each charge, and include the weakly screened energy of charging a sheet in vacuum. Of the band gaps, only the screened hybrid's and G₀W₀'s have that energy too, so a level just beyond another method's edge (a negative depth) can be inside a free sheet's gap. The screened hybrid's depths can be a few tenths of an eV too large, as its gap is mostly wider than G₀W₀'s and lacks spin–orbit coupling. A substrate or a dielectric would narrow the gap, and make donors and acceptors shallower. A carrier spreads over the cell if its mean weight on the outer half of the atoms is over 60% of that on all. A charge that is only such a carrier isn't counted, and a method that doesn't hold a charge has no value for its levels. A defect that is positive at mid-gap acts as a donor, and one that is negative as an acceptor, while a neutral one may still be a deep trap. There two charges are given where a level lies within 0.1 eV, and a neutral defect's spread carrier counts as given up. The screening length is 2π times the in-plane polarisability. One-electron levels are Kohn–Sham eigenvalues above that method's valence band, aligned by the far atoms with no charge correction. They're among the ten bands on either side of the last filled one, less those that spread over the cell. Without spin or spin–orbit coupling each holds two electrons. HSE06's solid reservoirs have r²SCAN+rVV10's cells, which are scaled to its own minimum unless they hold layers, chains or molecules. In a limit that is rich in one of the host's elements, the monolayer sets the other's, and no further compound is considered. A method in which the monolayer is unstable against its elements has no such limits. Heights count from the bent sheet, and nearest atoms are in Å from the defect's middle, with z along the normal. Moments are Hirshfeld's. A small v is a vacancy.", "notes": ["In HSE06 and r²SCAN+rVV10 neutral N₂_S is metastable, since the same atoms are lower as another defect, which is described at the end. No barrier between them was calculated, and no other neutral value is of that form.", "N₂_S(-1) is counted, in r²SCAN+rVV10 and the runs that start from it, with another shape. There: One N lies 0.21 Å inwards from a site of S, with 1 N at 1.17 Å and 3 Mo at 2.29 (×2) and 2.33 Å. One N lies 0.96 Å outwards from a site of S, with 1 N at 1.17 Å.", "In HSE06 the level to the charge +2 lies well inside the valence band, and isn't listed.", "In HSE06 the level to the charge -2 lies well inside the conduction band, and isn't listed."], "host_values": {"lattice_constants_Å": {"HSE06": [3.15], "r²SCAN+rVV10": [3.172], "rev-vdW-DF2": [3.17]}, "bonds_in_HSE06_Å": {"Mo–S": [2.39]}, "band_gap_eV": {"HSE06": 2.22, "screened hybrid": 2.75, "r²SCAN+rVV10": 1.77, "rev-vdW-DF2": 1.73, "r²SCAN+rVV10 with spin–orbit coupling": 1.73, "G₀W₀ from r²SCAN, on HSE06's structure": 2.49}, "valence_band_from_the_vacuum_eV": {"HSE06": -6.38, "screened hybrid": -6.66, "r²SCAN+rVV10": -6.16, "rev-vdW-DF2": -6.16, "r²SCAN+rVV10 with spin–orbit coupling": -6.12}, "static_screening_length_in_r²SCAN+rVV10_Å": 42.2, "formation_energy_eV_per_formula_unit": {"HSE06": -2.92, "r²SCAN+rVV10": -2.78, "rev-vdW-DF2": -2.68}}, "formation_energy_when_neutral_eV": {"caution": "Some of these results are doubtful; see the notes after them.", "from N₂ gas and α-S": {"HSE06": 3.7, "r²SCAN+rVV10": 3.16, "rev-vdW-DF2": 3.22}, "on the two limits": "They are lower bounds, since a guest's own compounds with the host's elements may form first, which can raise them by several eV.", "Mo-rich, with N from N₂ gas": {"HSE06": 2.24, "r²SCAN+rVV10": 1.77, "rev-vdW-DF2": 1.88}, "S-rich, with N from N₂ gas": {"HSE06": 3.7, "r²SCAN+rVV10": 3.16, "rev-vdW-DF2": 3.22}, "notes_on_the_results": {"caution": ["At the charge 0 the same atoms were 0.8 eV lower as another defect, in HSE06, which isn't counted."]}}, "charge_with_the_Fermi_level_at_mid_gap": {"HSE06": "0", "screened hybrid": "0", "r²SCAN+rVV10": "0", "rev-vdW-DF2": "0"}, "charges_stable_within_the_gap": {"HSE06": [1, 0, -1], "screened hybrid": [1, 0, -1]}, "charge_transition_levels": [{"transition": "(+1/0)", "caution": "Some of these results are doubtful; see the notes after them.", "from_the_vacuum_eV": {"HSE06": -6.01, "screened hybrid": -6.08, "r²SCAN+rVV10": -6.05, "rev-vdW-DF2": -6.0, "r²SCAN+rVV10 with spin–orbit coupling": -6.05}, "above_the_valence_band_eV": {"HSE06": 0.36, "screened hybrid": 0.58, "r²SCAN+rVV10": 0.11, "rev-vdW-DF2": 0.16, "r²SCAN+rVV10 with spin–orbit coupling": 0.07}, "below_the_conduction_band_eV": {"HSE06": 1.86, "screened hybrid": 2.18, "r²SCAN+rVV10": 1.66, "rev-vdW-DF2": 1.56, "r²SCAN+rVV10 with spin–orbit coupling": 1.66}, "notes_on_the_results": {"caution": ["At the charge 0 the same atoms were 0.8 eV lower as another defect, in HSE06, which isn't counted."]}}, {"transition": "(0/-1)", "caution": "Some of these results are doubtful; see the notes after them.", "from_the_vacuum_eV": {"HSE06": -4.44, "screened hybrid": -4.26, "r²SCAN+rVV10": -4.32, "rev-vdW-DF2": -4.52, "r²SCAN+rVV10 with spin–orbit coupling": -4.32}, "above_the_valence_band_eV": {"HSE06": 1.94, "screened hybrid": 2.4, "r²SCAN+rVV10": 1.84, "rev-vdW-DF2": 1.64, "r²SCAN+rVV10 with spin–orbit coupling": 1.8}, "below_the_conduction_band_eV": {"HSE06": 0.29, "screened hybrid": 0.36, "r²SCAN+rVV10": -0.07, "rev-vdW-DF2": 0.09, "r²SCAN+rVV10 with spin–orbit coupling": -0.07}, "notes_on_the_results": {"caution": ["At the charge -1, r²SCAN+rVV10 has another shape or spin than HSE06, and rev-vdW-DF2 starts from that. At the charge 0 the same atoms were 0.8 eV lower as another defect, in HSE06, which isn't counted. At the charge -1 the same atoms were 0.6 eV lower as another defect, in r²SCAN+rVV10's rough search, which isn't counted."]}}], "agreement_of_the_methods": "HSE06, r²SCAN+rVV10 and rev-vdW-DF2 agree on the sign of the formation energy from the elements, and span 0.54 eV, or 15% of the largest. HSE06, screened hybrid, r²SCAN+rVV10 and rev-vdW-DF2 agree on its charge at mid-gap. From the vacuum, the 4 functionals' (+1/0) levels span 0.08 eV, or 4% of HSE06's gap. From the vacuum, the 4 functionals' (0/-1) levels span 0.26 eV, or 12% of HSE06's gap.", "states": [{"charge": 1, "method": "HSE06", "net_spin_μB": 1, "structure": "One N lies 0.31 Å inwards and 0.13 Å sideways from a site of S, with 1 N at 1.18 Å and 3 Mo at 2.17 (×2) and 2.26 Å. One N lies 0.66 Å outwards and 0.54 Å sideways from a site of S, with 1 N at 1.18 Å and 1 Mo at 2.49 Å.", "largest_moments_μB": ["N 0.52", "Mo 0.19", "Mo 0.19", "N 0.08"], "Bader_charges_e": ["N -0.63", "N -0.02"], "one_electron_levels_in_the_gap_eV": {"HSE06": ["1.82: up, empty, 46% on Mo, 29% on S, 25% on N", "1.60: down, empty, 44% on Mo, 36% on N, 20% on S", "1.96: down, empty, 49% on Mo, 30% on S, 21% on N"], "r²SCAN+rVV10 with spin–orbit coupling": ["0.97: empty", "1.20: empty", "1.34: empty", "1.56 (×2): empty"]}, "charge_correction_eV": 0.76, "nearest_atoms": ["N 0.29 -0.17 1.24", "N -0.29 0.17 2.22", "Mo 0.19 -1.92 -0.03", "Mo 1.76 0.80 -0.03", "Mo -1.38 0.80 0.07", "S 0.16 -0.09 -1.55", "S -1.40 2.67 1.57", "S -3.01 -0.13 1.57", "S 1.75 -2.82 1.53", "S 3.32 -0.11 1.53", "S 1.75 2.60 1.55", "S -1.38 -2.82 1.55"], "next_states_found": [{"higher_by_eV": {"HSE06": 0.1}, "net_spin_μB": 1, "structure": "One N lies 0.41 Å outwards and 0.58 Å sideways from a site of S, with 1 N at 1.10 Å and 1 Mo at 2.20 Å. From it, that site's other neighbours are 2 Mo at 3.00 Å. One N lies 1.43 Å outwards and 0.17 Å sideways from a site of S, with 1 N at 1.10 Å."}]}, {"charge": 0, "method": "HSE06", "net_spin_μB": 2, "structure": "One N lies 0.29 Å inwards from a site of S, with 1 N at 1.20 Å and 3 Mo at 2.21 Å. One N lies 0.90 Å outwards from a site of S, with 1 N at 1.20 Å.", "largest_moments_μB": ["N 0.95", "Mo 0.32", "Mo 0.32", "Mo 0.32"], "Bader_charges_e": ["N -0.71", "N -0.02"], "one_electron_levels_in_the_gap_eV": {"HSE06": ["0.17 (×2): up, filled, 47% on Mo, 31% on N, 22% on S", "2.21 (×2): down, empty, 51% on Mo, 25% on S, 24% on N"], "r²SCAN+rVV10 with spin–orbit coupling": ["0.24 (×2): filled", "1.54: empty", "1.58: empty"]}, "nearest_atoms": ["N 0.00 0.00 1.22", "N 0.00 0.00 2.42", "Mo 0.00 -1.80 -0.05", "Mo 1.56 0.90 -0.05", "Mo -1.56 0.90 -0.06", "S 0.00 0.00 -1.62", "S -1.56 2.70 1.52", "S 1.56 -2.70 1.52", "S 3.12 0.00 1.52", "S 1.56 2.70 1.52", "S -3.12 0.00 1.52", "S -1.56 -2.70 1.52"], "next_states_found": [{"higher_by_eV": {"HSE06": 0.11}, "net_spin_μB": 2, "structure": "One N lies 0.31 Å outwards and 0.48 Å sideways from a site of S, with 1 N at 1.10 Å and 1 Mo at 2.17 Å. From it, that site's other neighbours are 2 Mo at 2.92 Å. One N lies 1.34 Å outwards and 0.08 Å sideways from a site of S, with 1 N at 1.10 Å."}, {"higher_by_eV": {"HSE06": 0.23}, "net_spin_μB": 0, "structure": "One N lies 0.08 Å inwards and 0.23 Å sideways from a site of S, with 1 N at 1.14 Å and 3 Mo at 2.23, 2.27 and 2.63 Å. One N lies 1.05 Å outwards and 0.05 Å sideways from a site of S, with 1 N at 1.14 Å. Its moments are opposed (a broken-symmetry state), so this isn't a true gap between multiplets."}]}, {"charge": -1, "method": "HSE06", "net_spin_μB": 1, "structure": "One N lies 0.44 Å outwards and 0.55 Å sideways from a site of S, with 1 N at 1.10 Å and 1 Mo at 2.16 Å. From it, that site's other neighbours are 2 Mo at 3.04 Å. One N lies 1.49 Å outwards and 0.18 Å sideways from a site of S, with 1 N at 1.10 Å.", "largest_moments_μB": ["Mo 0.48", "Mo 0.48", "Mo -0.09"], "Bader_charges_e": ["N -0.31", "N +0.07"], "one_electron_levels_in_the_gap_eV": {"HSE06": ["0.58: up, filled, 63% on Mo, 30% on S, 7% on N", "0.94: up, filled, 65% on Mo, 27% on S, 8% on N", "0.02: down, filled, 60% on Mo, 40% on S", "1.17: down, filled, 62% on Mo, 29% on S, 9% on N", "2.12: down, empty, 59% on Mo, 29% on S, 12% on N"], "r²SCAN+rVV10 with spin–orbit coupling": ["0.84: filled", "1.14: filled", "1.34: filled"]}, "charge_correction_eV": 0.76, "nearest_atoms": ["N -0.16 0.09 1.99", "N 0.16 -0.09 3.03", "Mo -1.18 0.68 0.18", "Mo 0.33 -2.02 -0.13", "Mo 1.92 0.72 -0.13", "S -1.25 2.61 1.61", "S -2.88 -0.22 1.61", "S 1.87 -2.85 1.49", "S 3.40 -0.20 1.49", "S 0.28 -0.16 -1.55", "S 1.91 2.48 1.50", "S -1.20 -2.89 1.50"], "next_states_found": [{"higher_by_eV": {"HSE06": 0.23}, "net_spin_μB": 1, "structure": "One N lies 0.16 Å inwards and 0.07 Å sideways from a site of S, with 1 N at 1.16 Å and 3 Mo at 2.24, 2.30 and 2.41 Å. One N lies 0.99 Å outwards from a site of S, with 1 N at 1.16 Å."}]}], "lowest_neutral_shapes_of_the_search": [{"method": "r²SCAN+rVV10, roughly, in the small cell", "above_the_lowest_eV": 0.0, "net_spin_μB": 2, "structure": "One N lies 0.29 Å inwards from a site of S, with 1 N at 1.20 Å and 3 Mo at 2.23 Å. One N lies 0.91 Å outwards from a site of S, with 1 N at 1.20 Å."}, {"method": "r²SCAN+rVV10, roughly, in the small cell", "above_the_lowest_eV": 0.36, "net_spin_μB": 0, "structure": "One N lies 0.35 Å outwards and 0.58 Å sideways from a site of S, with 1 N at 1.11 Å and 1 Mo at 2.15 Å. From it, that site's other neighbours are 2 Mo at 2.96 Å. One N lies 1.40 Å outwards and 0.22 Å sideways from a site of S, with 1 N at 1.11 Å."}, {"method": "r²SCAN+rVV10, roughly, in the small cell", "above_the_lowest_eV": 0.45, "net_spin_μB": 0, "structure": "One N lies 0.28 Å inwards and 0.12 Å sideways from a site of S, with 1 N at 1.18 Å and 3 Mo at 2.22, 2.24 and 2.28 Å. One N lies 0.75 Å outwards and 0.44 Å sideways from a site of S, with 1 N at 1.18 Å and 1 Mo at 2.63 Å."}, {"method": "r²SCAN+rVV10, roughly, in the small cell", "above_the_lowest_eV": 0.78, "net_spin_μB": 0, "structure": "One N lies 0.61 Å sideways from a site of S, with 1 N at 1.22 Å and 2 Mo at 2.13 and 2.36 Å. From it, that site's other neighbours are 1 Mo at 2.93 Å. One N lies 0.61 Å sideways from a site of S, with 1 N at 1.22 Å and 2 Mo at 2.13 and 2.36 Å."}], "the_same_neutral_atoms_as_another_defect": {"lower_by_eV": {"HSE06": 0.8, "r²SCAN+rVV10": 0.34}, "method": "HSE06", "net_spin_μB": 0, "structure": "One N lies 3.86 Å beyond the sheet's outer plane of atoms, leaning from its nearest atom, with 1 N at 1.09 Å. One N lies 3.04 Å beyond the sheet's outer plane of atoms, in line with a site of S along the normal, with 1 N at 1.09 Å. A site of S is empty, and around it Mo–Mo is 3.04 Å, against 3.15 Å in the perfect sheet. No covalent bond's length joins the N₂ to the sheet."}, "run_times": ["r²SCAN+rVV10 single point in our DFT code (48 atoms): 16 s on 4 vCPUs (AMD EPYC).", "r²SCAN+rVV10 rough relaxations of the search, up to eight in turn, in our DFT code, 23 runs (49 atoms): 59 to 1,972 s each on 4 vCPUs (AMD EPYC, Intel Xeon).", "relaxations with a learned potential, and not DFT (49 atoms): 3 s on one shared H100.", "relaxations with the learned potential PET-MAD, and not DFT (49 atoms): 161 s on 16 vCPUs (AMD EPYC).", "r²SCAN+rVV10 single point in our DFT code, 7 runs (108 to 109 atoms): 22 to 94 s each on 16 vCPUs (AMD EPYC, Intel Xeon).", "r²SCAN+rVV10 relaxation in our DFT code, 13 runs (109 atoms): 44 to 300 s each on 16 vCPUs (AMD EPYC, Intel Xeon).", "HSE06 single point in our DFT code (108 atoms): 13 s on one H200.", "HSE06 relaxation in our DFT code, 8 runs (109 atoms): 11 to 24 s each on one H200.", "HSE06 relaxation in our DFT code, 4 runs (109 atoms): 359 to 5,297 s each on 16 vCPUs (AMD EPYC, Intel Xeon).", "HSE06 relaxation in our DFT code, 5 runs (109 atoms): 19 to 32 s each on one H100.", "r²SCAN+rVV10 search for a lower electronic state in our DFT code, 8 runs (109 atoms): 142 to 645 s each on 16 vCPUs (AMD EPYC, Intel Xeon).", "HSE06 search for a lower electronic state in our DFT code, 3 runs (109 atoms): 32 to 55 s each on one H200.", "HSE06 search for a lower electronic state in our DFT code, 2 runs (109 atoms): 1,051 to 2,210 s each on 32 vCPUs (Intel Xeon).", "screened hybrid single point in our DFT code (108 atoms): 24 s on one H200.", "screened hybrid single point with a search for a lower electronic state in our DFT code, 2 runs (109 atoms): 43 to 80 s each on one H200.", "rev-vdW-DF2 single point in our DFT code (108 atoms): 30 s on 16 vCPUs (AMD EPYC).", "rev-vdW-DF2 relaxation with a search for a lower electronic state in our DFT code, 5 runs (109 atoms): 106 to 508 s each on 16 vCPUs (AMD EPYC, Intel Xeon).", "r²SCAN+rVV10 spin–orbit single point in our DFT code (108 atoms): 11 s on one H200.", "r²SCAN+rVV10 spin–orbit single point with a search for a lower electronic state in our DFT code, 2 runs (109 atoms): 21 to 31 s each on one H200.", "HSE06 search for a lower electronic state in our DFT code, 3 runs (109 atoms): 36 to 72 s each on one H100.", "screened hybrid single point with a search for a lower electronic state in our DFT code, 3 runs (109 atoms): 56 to 121 s each on one H100.", "r²SCAN+rVV10 spin–orbit single point with a search for a lower electronic state in our DFT code, 3 runs (109 atoms): 30 to 38 s each on one H100."]}